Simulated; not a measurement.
{"series": "Cu in place of Al at the asymmetric 31° boundary (-5 -3 4)/(-3 2 1) of CuAl2 (θ phase)", "what_changes": "the coverage", "about": "These values are gathered from the members' own records, and the series may have further members that aren't given here. A pair of members is compared in the methods that have both. The methods disagree on it if two put it in opposite orders, each by more than any stated margin, and it's otherwise too close to tell if one is within that margin. Signs are counted likewise. A percentage is null where the mean size is within the margin. Agreement between methods doesn't show that they're right.", "quantities": [{"quantity": "the added specific resistance at 300 K, in fΩ m²", "methods_and_checks": ["Plane-wave DFT, of one flat boundary in a small repeat, which r²SCAN relaxed from learned potentials' proposals. Clean, it has about 1.0 fΩ m² in r²SCAN. A resistance is from the Landauer transmission, and leaves out the perfect crystals' ballistic one. We found no usable measurement of what a known amount of an impurity adds to a boundary's resistance. On elemental metals' clean boundaries this method missed its lab check, as in earlier studies, since real polycrystals resisted up to several times as much. These energies haven't been compared with measurements."], "members": [{"member": "1.81 per nm²", "note": "The added resistance includes any change of the host's own form, which wasn't told apart from the guests' effect. ", "r²SCAN": 0.047, "PBEsol": 0.053, "LAK": 0.046}, {"member": "3.63 per nm²", "note": "The added resistance includes any change of the host's own form, which wasn't told apart from the guests' effect. ", "r²SCAN": 0.124, "PBEsol": 0.118, "LAK": 0.129}, {"member": "7.25 per nm²", "note": "The added resistance includes any change of the host's own form, which wasn't told apart from the guests' effect. The disturbed atoms spread over 12 Å, which leaves on average only 3 Å of undisturbed crystal between one boundary and the next, so thicker grains may give other values.", "r²SCAN": 0.337, "PBEsol": 0.313, "LAK": 0.353}], "agreement": {"margin": 0.02, "all methods": {"on_each_member's_sign": {"agree": 3, "disagree": 0}, "on_each_pair's_order": {"agree": 3, "disagree": 0}}, "PBEsol against r²SCAN": {"on_each_member's_sign": {"agree": 3, "disagree": 0}, "on_each_pair's_order": {"agree": 3, "disagree": 0}, "mean_difference": -0.008, "mean_absolute_difference_as_percent_of_the_mean_size": 7.1, "mean_absolute_difference_in_changes_between_members_as_percent_of_their_mean_size": 10.3}, "LAK against r²SCAN": {"on_each_member's_sign": {"agree": 3, "disagree": 0}, "on_each_pair's_order": {"agree": 3, "disagree": 0}, "mean_difference": 0.00667, "mean_absolute_difference_as_percent_of_the_mean_size": 4.3, "mean_absolute_difference_in_changes_between_members_as_percent_of_their_mean_size": 5.9}}}, {"quantity": "the segregation energy from the bulk, in eV for each guest, which favours the boundary if negative", "methods_and_checks": ["Plane-wave DFT, of one flat boundary in a small repeat, which r²SCAN relaxed from learned potentials' proposals. Clean, it has about 1.0 fΩ m² in r²SCAN. A resistance is from the Landauer transmission, and leaves out the perfect crystals' ballistic one. We found no usable measurement of what a known amount of an impurity adds to a boundary's resistance. On elemental metals' clean boundaries this method missed its lab check, as in earlier studies, since real polycrystals resisted up to several times as much. These energies haven't been compared with measurements."], "members": [{"member": "1.81 per nm²", "note": "The added resistance includes any change of the host's own form, which wasn't told apart from the guests' effect. ", "r²SCAN": -0.69, "PBEsol": -0.63, "RPBE": -0.6}, {"member": "3.63 per nm²", "note": "The added resistance includes any change of the host's own form, which wasn't told apart from the guests' effect. ", "r²SCAN": -0.65, "PBEsol": -0.61, "RPBE": -0.56}, {"member": "7.25 per nm²", "note": "The added resistance includes any change of the host's own form, which wasn't told apart from the guests' effect. The disturbed atoms spread over 12 Å, which leaves on average only 3 Å of undisturbed crystal between one boundary and the next, so thicker grains may give other values.", "r²SCAN": -0.67, "PBEsol": -0.6, "RPBE": -0.56}], "agreement": {"margin": 0.1, "all methods": {"on_each_member's_sign": {"agree": 3, "disagree": 0}, "on_each_pair's_order": {"agree": 0, "disagree": 0, "too_close_to_tell": 3}}, "PBEsol against r²SCAN": {"on_each_member's_sign": {"agree": 3, "disagree": 0}, "on_each_pair's_order": {"agree": 0, "disagree": 0, "too_close_to_tell": 3}, "mean_difference": 0.0567, "mean_absolute_difference_as_percent_of_the_mean_size": 8.5, "mean_absolute_difference_in_changes_between_members_as_percent_of_their_mean_size": null}, "RPBE against r²SCAN": {"on_each_member's_sign": {"agree": 3, "disagree": 0}, "on_each_pair's_order": {"agree": 0, "disagree": 0, "too_close_to_tell": 3}, "mean_difference": 0.0967, "mean_absolute_difference_as_percent_of_the_mean_size": 14.4, "mean_absolute_difference_in_changes_between_members_as_percent_of_their_mean_size": null}}}]}